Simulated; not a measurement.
{"formula": "MnB4", "space_group": "Pnnm", "property": "lattice thermal conductivity", "of": {"temperature_K": 300}, "method": {"name": "the phonons' Boltzmann equation with three-phonon, four-phonon and isotope scattering but none by electrons or spins, and wave-like tunnelling between branches, on forces from r²SCAN", "program": "The DFT code, phono3py 4.13 and FourPhonon 1.3, with our own scripts for the force constants", "known_error": "In our test on six metals, against the lattice's part in published calculations that have the electrons' scattering, three came within 15% and three were about 2 to 4 times too high, and four carbides and nitrides that we checked for their high values were 4 to 9 times too high."}, "notes": ["The conductivity is a mean over directions, for the perfect lattice as it is at 0 K, whether or not that survives to this temperature.", "The force constants were fitted to the forces in 64 randomly displaced supercells, without the long-range forces of Born charges, which need a gap.", "The forces are those of its antiferromagnetic order at 0 K. Heat that the spins carry is left out, and so is their scattering of phonons.", "In r²SCAN the crystal has no gap, or one of under 0.1 eV. Heat that electrons carry, which is most of a good metal's, is left out, and so is their scattering of phonons. In our test, InAs, InSb and black phosphorus, whose calculated gaps are under 0.1 eV, came within 13% of their measured conductivities. Cu, TiC and θ-TaN came within 15% of the lattice's part in published calculations that have that scattering, but W was 4 times as high. Al was about 2 to 3.5 times as high as published even without it.", "The strongest bonds set the cubic forces' share, which says little of a loosely held atom.", "The carriers' medians are weighted by the heat that each mode carries, and that of the free path needn't be the product of the other two. These medians follow whichever modes still carry the heat, so more scattering can raise them.", "Branches are counted from the lowest at each wavevector.", "The phonons' mesh has 945 wavevectors, and a listed mode's share of the heat is that of all its equivalent wavevectors together. The modes nearest Γ also stand for the longer waves that the mesh misses, so their shares, and those of the lowest frequencies, depend on the mesh.", "The grains' walls are taken to scatter every phonon.", "The heat capacity and the diffusivity too are the vibrations' alone.", "The supercells' electrons are smeared by 0.2 eV, which weakens any anomaly that comes from the Fermi surface.", "Wavevectors q are in the reciprocal axes of the conventional cell.", "The remaining notes are on the crystal's structure and ground state.", "r²SCAN can give a metal moments that are too large, or that the real one lacks, and can choose the wrong order."], "values": {"conductivity_W_per_m_K": 71, "conductivity_by_axis_W_per_m_K": {"a": 61, "b": 83, "c": 68}, "isotopically_pure_conductivity_W_per_m_K": 75, "conductivity_in_100_nm_grains_W_per_m_K": 31, "lattice_thermal_diffusivity_mm2_per_s": 22, "isochoric_heat_capacity_MJ_per_m3_K": 3.21, "heat_carriers": {"median_free_path_nm": 130, "median_speed_km_per_s": 6.7, "median_lifetime_ps": 19, "percent_of_heat_capacity_that_carries_half_the_heat": 1.2}, "frequency_below_which_heat_is_carried_cm-1": {"50%": 164, "90%": 323}, "percent_of_heat_by_frequency_cm-1": {"0 to 100": 23, "100 to 150": 22, "150 to 200": 18, "200 to 250": 16, "250 to 300": 9, "300 to 350": 5, "350 to 400": 2, "400 to 450": 1, "over 450": 4}, "percent_of_heat_by_branch": {"1": 28, "2": 27, "3": 30, "4": 3, "5": 4, "6": 2, "7 to 30": 6}, "modes_that_carry_the_most_heat": [{"branch": 3, "at": "q = (0, 0, 1/15)", "equivalent_wavevectors": 2, "frequency_cm-1": 81, "speed_km_per_s": 10, "lifetime_ps": 120, "percent_of_heat": 3.7}, {"branch": 3, "at": "q = (0, 1/7, 0)", "equivalent_wavevectors": 2, "frequency_cm-1": 124, "speed_km_per_s": 14, "lifetime_ps": 49, "percent_of_heat": 3.1}, {"branch": 3, "at": "q = (0, 1/7, 1/15)", "equivalent_wavevectors": 4, "frequency_cm-1": 144, "speed_km_per_s": 12, "lifetime_ps": 32, "percent_of_heat": 2.6}, {"branch": 1, "at": "q = (1/9, 0, 1/15)", "equivalent_wavevectors": 4, "frequency_cm-1": 75, "speed_km_per_s": 6.6, "lifetime_ps": 110, "percent_of_heat": 2.5}, {"branch": 2, "at": "q = (0, 1/7, 1/15)", "equivalent_wavevectors": 4, "frequency_cm-1": 89, "speed_km_per_s": 7.3, "lifetime_ps": 78, "percent_of_heat": 2.4}, {"branch": 3, "at": "q = (1/9, 1/7, 1/15)", "equivalent_wavevectors": 8, "frequency_cm-1": 164, "speed_km_per_s": 11, "lifetime_ps": 19, "percent_of_heat": 2.3}, {"branch": 3, "at": "q = (1/9, 1/7, 0)", "equivalent_wavevectors": 4, "frequency_cm-1": 145, "speed_km_per_s": 12, "lifetime_ps": 27, "percent_of_heat": 2.2}, {"branch": 3, "at": "q = (1/9, 0, 0)", "equivalent_wavevectors": 2, "frequency_cm-1": 88, "speed_km_per_s": 11, "lifetime_ps": 61, "percent_of_heat": 2.1}], "heat_capacity_weighted_anharmonic_linewidth_percent_of_frequency": 0.34, "cubic_forces_at_classical_thermal_displacements_percent_of_harmonic": 13, "four_phonon_percent_of_heat_carrying_phonons_scattering": 4, "tunnelling_percent_of_conductivity": 0}, "structure": {"cell": {"a": 4.594, "b": 5.336, "c": 2.938}, "sites": [["Mn", "2a", 0, 0, 0], ["B", "4g", 0.1666, 0.3691, 0], ["B", "4g", 0.2345, 0.6835, 0]], "relaxed_in": "r²SCAN", "starting_structure": "a calculated one from the Materials Project"}, "ground_state": {"method": "r²SCAN", "program": "dft", "energy_above_hull_meV_per_atom": 0, "magnetic_order": "antiferromagnetic"}, "notes_on_the_results": {"notes": ["The conductivity would be 6% higher without four-phonon scattering, and 1% lower in the relaxation-time approximation.", "Our own correction for the longest sound waves, which phono3py's mesh samples poorly, gives 14% of the conductivity.", "A separate calculation of its harmonic spectrum, by frozen waves, found no imaginary mode at its own wavevectors.", "The remaining notes are on the crystal's structure and ground state.", "The crystal's relaxation began in space group P2_1/c with 20 atoms in the primitive cell, and ended within 0.03 Å of the higher symmetry of space group Pnnm."]}, "run_times": {"this_property": ["Drawing of randomly displaced supercells: 3 s on 4 vCPUs (AMD EPYC).", "r²SCAN single point, 68 runs (spin-polarised): from 72 s (60 atoms, 45 k-points) to 16 min (100 atoms, 50 k-points) on 16 vCPUs, summing to 4.4 h.", "phono3py and FourPhonon, phonon Boltzmann transport with three-phonon scattering and randomly sampled four-phonon processes, after a fit of force constants to given forces (10 atoms, 945 three-phonon q-points): 3.0 min on 16 vCPUs (Intel Xeon).", "Together these used 71 vCPU-hours."]}}